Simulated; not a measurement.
{"formula": "HfZr3", "space_group": "Pmm2", "property": "optical response and colour of a metal", "method": {"name": "r²SCAN", "program": "dft", "known_error": "In our tests on 21 metals, its reflectance near 633 nm missed the measured one by 4 percentage points in the median, but by 19 to 28 in copper, TiN and AuAl₂, and in an earlier test by 38 in VN."}, "notes": ["The spectrum is that of independent particles, without local fields or spin–orbit coupling. The free electrons' damping isn't calculated, but taken as 0.1 eV. The transitions between bands are smeared by 0.1 eV, and their lifetimes, which would smooth peaks and dips, are left out.", "A reflectance is a flat surface's at normal incidence, and the colour is that of its mirror reflection in daylight. They and ε are means over polarisations. The film is free-standing and has that mean ε, and the sunlight is AM1.5G. The sphere is far smaller than the wavelength, and a value for a range is a mean over photon energy. The dip is the lowest clear local minimum from 390 to 750 nm, and its place is only rough.", "The lowest plasmon is taken as the first energy at which ε₁ rises through zero with an ε₂ under 2, or under 5 if that zero is sharp. The strongest peak of energy loss can lie far higher. Over 8 eV ε₁ often grazes zero, so the plasmon can be many eV wide, and another zero could have counted. Its energy hasn't been tested against measurement."], "values": {"unscreened_plasma_energy_of_free_electrons_eV": 3.91, "polarisation_of_plasmon_and_onset": "none, as they are those of the mean ε", "lowest_plasmon_eV": 8.07, "interband_onset_eV": null, "reflectance_percent": {"450 nm": 60, "550 nm": 64, "633 nm": 61, "650 nm": 61}, "permittivity_at_633_nm": {"ε1": -3.3, "ε2": 30}, "dip_in_reflectance": {"wavelength_nm": 740, "reflectance_percent": 59}, "interband_ε2": {"0.5 eV": 31, "0.75 eV": 53, "1 eV": 42, "1.25 eV": 36, "1.5 eV": 35, "2 eV": 29, "3 eV": 18, "5 eV": 8.4}, "plasmonic_quality_−ε1/ε2_at_633_nm": 0.11, "colour_CIELAB": {"L*": 83, "a*": -2, "b*": 2, "C*": 3}, "sunlight_absorbed_by_an_opaque_piece_percent": 38, "daylight_through_a_10_nm_film_percent": 15, "width_of_hyperbolic_range_eV": 0.0, "absorption_of_a_small_sphere_in_water_um2_per_um3": {"400 to 700 nm": 11, "700 to 1350 nm": 3.8}, "mean_interband_ε2_from_800_to_2500_nm": 41}, "structure": {"cell": {"a": 3.234, "b": 5.126, "c": 5.601}, "sites": [["Hf", "1a", 0, 0, 0], ["Zr", "1b", 0, 0.5, 0.3325], ["Zr", "1c", 0.5, 0, 0.5002], ["Zr", "1d", 0.5, 0.5, 0.8356]], "relaxed_in": "r²SCAN", "starting_structure": "a calculated one from the Alexandria database"}, "ground_state": {"method": "r²SCAN", "program": "dft", "energy_above_hull_meV_per_atom": 35, "magnetic_order": "none"}, "notes_on_the_results": {"notes": ["The free electrons' plasma energy is 3.91 eV (3.9 along a, 4.0 along b and 3.9 along c). The mean ε₁ first rises through zero at 0.53 eV, but with an ε₂ of 43 that is too damped to count as a plasmon. The lowest zero that is sharp, or has little loss, is the plasmon at 8.07 eV.", "Up to 8 eV, the mean ε₂ of the transitions between bands has a local peak of 57 at 0.8 eV. It is already over 1 at 0.3 eV, the lowest energy that is looked at, so no onset is given. A clear window, in which it stays under 1 just above the plasmon, is looked for only where the plasmon lies under 5 eV.", "At 633 nm, by axis, ε is 5.6 + 26i along a, −22 + 39i along b and 6.9 + 27i along c. Depending on the polarisation, it reflects 55% along a, 74% along b and 55% along c, a contrast of 20 points by the unrounded values.", "The absorption of a small sphere of it in water has no strong, clear peak between 0.5 and 5 eV, but rises to 64 μm² per μm³ by 5 eV. The sphere's plasmon needs ε₁ near −3.5 and a small ε₂.", "From 1.71 eV to 2.30 eV, ε₁ is negative for one polarisation and positive for another, and that is the widest of several such stretches. But to count as hyperbolic it has to be larger in size than ε₂ in both, and no such range is 0.05 eV wide. Within that stretch it comes nearest at 1.83 eV, where ε is 6.1 + 26i along a, −15 + 51i along b and 7.3 + 26i along c."]}, "run_times": {"this_property": ["r²SCAN single point with independent-particle optics (4 atoms, 616 k-points, 308-point k-mesh for the optics, 80 bands, k·p interpolation between the k-points): 71 s on 4 vCPUs (Intel Xeon)."]}}